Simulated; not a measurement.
{"material": "amorphous Si₅₈N₂₆H₁₆ at 2.060 g/cm³", "family": "covalent amorphous films", "design": {"base": "Si", "second": "N", "second_percent": 26, "third": "H", "third_percent": 16, "fourth": null, "fourth_percent": 0, "packing": 82}, "nominal_atomic_percent": {"H": 16.0, "N": 26.0, "Si": 58.0}, "method": "Learned potentials (NEPs) cooled 6 melts of about 113 atoms (starting temperature 3000 to 3500 K) at 6.5 to 31 K/ps, at the design's density. Of several coolings of each, the amorphous one of lowest energy was annealed by the learned potential PET-MAD. The amorphous ones were 6 from NEP89. r²SCAN+rVV10 then relaxed each glass's atoms at 0 K. Springs hindered gas molecules from forming while it was hot, and where there is Si they also hinder any O from bonding to C or H. The density is an input. So fast a quench leaves far more dangling bonds than a real film has, and the composition may really crystallise or unmix. VASP then calculated the cells in r²SCAN+rVV10 at one k-point, without spin. A cell counts as relaxed if no force is over 0.15 eV/Å. A learned potential proposes how the ions follow a strain or a field, and directions in which it slides are pinned. That can leave one cell's modulus a fifth too high. The moduli are Voigt's averages, an upper bound. Neighbours are counted within 0.4 Å of the sum of their covalent radii but not across four-membered rings, and their means are over the atoms other than hydrogen. The mean bond length averages each kind of bond's median, and leaves out bonds to hydrogen. The formation energy is from the elements' crystals and molecules, whose runs had their own cutoff and k-meshes, with no correction. The electrons' responses are plain r²SCAN's. The spectrum is of independent electrons on a finer mesh, with the empty bands raised by HSE06's shift. The index is at 633 nm, from ε∞ in a finite field, with that spectrum's dispersion. A defect's absorption can pull a cell's index below √ε∞.", "check_against_measurements": {"summary": "Against measurements on deposited films, at their measured densities, this method's mean error, and its root-mean-square error in a change, were: Young's modulus 15% high and 31% (9 cases, and 4 with no value); index 31% high and 76% (10 cases, and 7 with no value); dielectric constant κ 4% low and 23% (13 cases, and 1 with no value). Over amorphous materials of all sorts, they were 1% high and 2% for 50 bond lengths, and 1% high and 13% for 53 coordination numbers. The index did no better than predicting no change. No formation energy or thermal conductivity was compared.", "properties": {"Young's modulus": {"bar": "missed, with an error in a change of 31%, against a bar of 22% and 143% for predicting no change", "least_change_taken_as_resolved": "37%"}, "dielectric constant κ": {"bar": "missed, with an error in a change of 23%, against a bar of 15% and 40% for predicting no change", "least_change_taken_as_resolved": "27%"}, "mean bond length": {"bar": "missed, with an error in a change of 2.7% among films, against a bar of 2% and 22% for predicting no change", "least_change_taken_as_resolved": "4%"}, "mean coordination number": {"bar": "missed, with an error in a change of 13% (15% among films), against a bar of 10% and 69% for predicting no change", "least_change_taken_as_resolved": "17%"}}, "failed": {"refractive index": "an error in a change of 76%, against a bar of 3.5% and 18% for predicting no change"}}, "density_g_per_cm3": {"mean": 2.06, "standard_error": 0.0, "cells": 6}, "youngs_modulus_gpa": {"mean": 92.95, "standard_error": 3.077, "cells": 6}, "mean_coordination": {"mean": 3.651, "standard_error": 0.017, "cells": 6}, "mean_bond_length_angstrom": {"mean": 2.056, "standard_error": 0.004, "cells": 6}, "formation_energy_ev_per_atom": {"mean": -0.315, "standard_error": 0.01, "cells": 6}, "pressure_gpa": {"mean": -2.12, "standard_error": 0.44, "cells": 6}, "reuss_lower_bound_on_youngs_modulus_gpa": 87.761, "neighbours": {"H": {"N": {"number": 0.194, "median_distance_angstrom": 1.018}, "Si": {"number": 0.843, "median_distance_angstrom": 1.492}}, "N": {"H": {"number": 0.119, "median_distance_angstrom": 1.018}, "Si": {"number": 2.886, "median_distance_angstrom": 1.751}}, "Si": {"H": {"number": 0.232, "median_distance_angstrom": 1.492}, "N": {"number": 1.296, "median_distance_angstrom": 1.751}, "Si": {"number": 2.413, "median_distance_angstrom": 2.383}}}, "notes_on_the_results": {"remarks": ["Cell 1 gave no response to a field. Its ε∞ was very uneven or far too large, as a level in the gap can make it, and is left out.", "Cell 2 gave no response to a field. Its ε∞ was very uneven or far too large, as a level in the gap can make it, and is left out.", "Cell 4 gave no response to a field. Its ε∞ was very uneven or far too large, as a level in the gap can make it, and is left out.", "The cells that count have small voids, as 2% of their volume lies over 2.5 Å from any atom.", "HSE06's highest filled and lowest empty levels at Γ, which may be a defect's, lie 0.73, 0.76, 1.66, 0.72 eV apart in the cells. It puts the six levels on each side of the gap 0.43 eV further apart, on average, than r²SCAN does."]}, "run_times": ["melt and quenches on learned NEPs in LAMMPS, and an anneal on PET-MAD-S 1.6, 6 runs (110 to 114 atoms): 5,683 to 6,006 s each on 4 vCPUs (AMD EPYC).", "r²SCAN+rVV10 relaxation in VASP, 6 runs (110 to 114 atoms): 829 to 2,116 s each on 16 vCPUs (AMD EPYC, Intel Xeon).", "r²SCAN response to a field in VASP, 4 runs (110 to 114 atoms): 1,543 to 2,885 s each on 16 vCPUs (AMD EPYC, Intel Xeon).", "r²SCAN+rVV10 force constants in VASP, 4 runs (110 to 114 atoms): 817 to 1,521 s each on 16 vCPUs (AMD EPYC, Intel Xeon).", "r²SCAN+rVV10 elastic constants in VASP, 6 runs (110 to 114 atoms): 978 to 2,157 s each on 16 vCPUs (AMD EPYC, Intel Xeon).", "HSE06 levels in VASP, 4 runs (110 to 114 atoms): 136 to 164 s each on 16 vCPUs (AMD EPYC, Intel Xeon).", "r²SCAN optical spectrum in VASP, 4 runs (110 to 114 atoms): 460 to 869 s each on 16 vCPUs (AMD EPYC, Intel Xeon).", "r²SCAN response to a field in VASP (again, by damped steps, as the Born charges had missed their sum rule), 3 runs (110 to 114 atoms): 2,814 to 6,031 s each on 16 vCPUs (AMD EPYC, Intel Xeon)."]}